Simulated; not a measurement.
{"material": "amorphous SiO₂/largely crystalline HfO₂ with an oxide layer of 75% Zr and 25% Na", "family": "dipole layers between amorphous silica and largely crystalline hafnia", "design": {"dopant": "Zr", "codopant": "Na", "share": 25}, "added_cations_1e14_per_cm2": {"Na": 1.81, "Zr": 5.44}, "method": "Learned potentials made this structure. NEP89 quenched the two films, and PET-MAD relaxed them, and then, with every mass set to 25 u, melted the middle of the stack at 5000 K, held it at 3200 K for 4.5 ps, cooled it to 1400 K in 9 ps and then to 100 K, and relaxed it. r²SCAN at 500 eV (PAW, Γ point, dipole correction) then relaxed it for up to 12 steps, towards 0.12 eV/Å. Atoms tagged 0 stayed where the potentials put them, and those tagged 2 moved as one body. The undoped stacks' and crystalline oxides' values were calculated beforehand in the DFT code, with the same PAW files. A threshold shift is the vacuum step of a blank, which is the same stack with a layer of HfO₂, less this stack's.", "check_against_measurements": "This method missed its check: for six elements, differences between mean shifts were 0.32 V off, where 0.25 was allowed and predicting no change gives 0.44. That supports a large change's direction, and not its size. The other quantities are unchecked. No measured shift was compared for Na. No measured shift was compared for Zr.", "limits": "There is no silicon channel, gate metal or fixed charge, and the layer was put at the interface by hand. The potentials have no explicit long-range electrostatics. PET-MAD's energies favour large dipoles more than r²SCAN's do, so it probably exaggerates differences between layers. The slab's free faces can set its gap. The melt's height is fixed by an assumed volume for each oxide, which the added thickness mostly repeats.", "note": "This is one small glass. Its step scatters from glass to glass by 0.6 to 1.2 V, depending on the layer, so only the mean of many is a prediction. A state's shares are as the DFT code divides it among the atoms, and another division would give other shares.", "zero_of_the_shifts": "The blank only adds HfO₂ to HfO₂, which should shift nothing, yet its vacuum step lies 0.26 ± 0.05 V from that of the stack with no layer, for an unknown cause. So the zero of these shifts is unsure by about that much, and those from the blank were mostly more negative than the measured ones.", "threshold_shift_of_all_cells_V": {"mean": -0.462, "standard_error": 0.076, "cells": 128, "mean_from_the_stack_with_no_layer": -0.198}, "r2SCAN": {"vacuum_step_hafnia_less_silica_eV": -1.402, "slab_gap_eV": 4.289, "highest_filled_state_shares": {"Si": 0.0, "O": 0.95, "Hf": 0.04, "Zr": 0.01, "Na": 0.0}, "lowest_empty_state_shares": {"Si": 0.0, "O": 0.41, "Hf": 0.53, "Zr": 0.05, "Na": 0.01}, "threshold_shift_V": 0.006, "largest_force_left_eV_per_angstrom": 0.118, "dopants": {"Na": {"effective_coordination_number": 4.39, "oxygen_bond_angstrom": 2.381, "share_of_its_oxygens_on_Si": 0.33, "share_of_its_oxygens_on_Hf": 0.89}, "Zr": {"effective_coordination_number": 5.61, "oxygen_bond_angstrom": 2.102, "share_of_its_oxygens_on_Si": 0.21, "share_of_its_oxygens_on_Hf": 0.86}}, "Si_O_Si_bridges": 43, "oxygens_on_one_Si": 11, "O_O_bonds": 0}, "structure_from_the_learned_potentials": {"cell_angstrom": [10.5, 10.5, 29.0], "elements": "Si O O Si O O O O O O O O O O Si O O O O Si O Si O Si O O O Si O O Si O Si Si O O O O O Si O O Si Si Si Si Si O O O O O O Si Si O O O Si Si Si Si O O O O O O Si Si O O O O Hf O O Hf Hf O O Hf O O O O O Hf Hf O O Hf Hf O O Hf O O O O O Hf O O O Hf Hf Hf O O Hf O O O Hf O O O O O O O O Hf O Hf Hf Hf Hf O O O O O O O O Hf Hf Hf Hf O O O O Zr O Na Zr O O O Na O O Zr O Zr O O O O Zr Zr O", "tags": "100111110011010010000000101011011001100100010100000110010011110011111001221221222221111112221121211121212221121212221122112211212111221212221111111111111111111111111", "positions_angstrom": [[6.028, 5.801, 9.872], [6.033, 1.217, 6.392], [3.886, 8.082, 8.707], [4.584, 4.895, 12.355], [7.455, 2.337, 11.529], [0.878, 6.325, 11.851], [10.476, 0.497, 9.752], [6.084, 1.957, 14.063], [4.447, 2.524, 8.118], [1.002, 2.716, 5.355], [3.08, 1.562, 14.261], [9.37, 7.35, 10.357], [8.086, 0.843, 8.077], [1.397, 7.762, 9.78], [3.244, 1.565, 8.648], [6.092, 9.52, 7.924], [3.034, 4.496, 12.921], [9.304, 9.105, 8.126], [6.905, 5.936, 6.12], [1.547, 9.244, 5.958], [5.449, 5.414, 8.37], [9.769, 4.477, 8.587], [0.288, 3.91, 7.487], [2.596, 6.413, 6.081], [3.595, 8.195, 17.839], [10.462, 9.365, 5.679], [8.104, 9.686, 10.183], [6.982, 0.121, 7.094], [5.155, 3.383, 12.26], [1.39, 10.184, 14.398], [2.14, 1.703, 5.969], [6.752, 7.275, 9.832], [8.086, 9.45, 13.07], [4.805, 9.402, 8.895], [7.857, 9.764, 6.025], [9.003, 3.356, 9.488], [7.99, 8.838, 14.553], [8.753, 5.523, 7.897], [1.642, 5.239, 5.483], [3.959, 10.224, 11.658], [5.622, 3.816, 6.219], [9.032, 7.354, 6.062], [8.516, 5.862, 6.333], [8.22, 3.652, 10.916], [4.952, 2.414, 6.567], [1.285, 0.996, 10.698], [9.152, 8.893, 6.491], [4.192, 6.049, 6.062], [2.104, 0.169, 5.417], [2.278, 7.878, 5.376], [9.487, 4.816, 5.472], [2.416, 1.97, 9.981], [0.721, 1.804, 11.988], [5.515, 5.344, 6.734], [2.284, 7.912, 8.459], [4.875, 9.429, 10.547], [2.138, 6.531, 7.636], [2.01, 1.713, 7.606], [9.07, 10.404, 9.08], [3.008, 10.432, 14.466], [0.338, 6.694, 10.389], [7.963, 8.096, 10.577], [3.814, 0.082, 8.485], [1.738, 9.137, 7.562], [0.251, 5.297, 9.588], [2.368, 10.318, 11.153], [4.815, 5.788, 11.022], [3.754, 9.673, 13.189], [6.31, 1.552, 12.424], [0.465, 4.179, 5.897], [3.65, 2.209, 5.62], [4.862, 1.072, 11.794], [7.287, 10.194, 23.579], [2.039, 3.183, 23.596], [7.58, 8.502, 19.532], [2.039, 10.188, 23.584], [4.482, 6.68, 23.645], [2.23, 8.366, 19.444], [5.911, 3.184, 22.105], [9.726, 3.187, 23.642], [7.286, 3.191, 23.572], [0.666, 10.189, 22.112], [9.728, 6.69, 23.636], [5.317, 5.265, 13.815], [8.769, 10.174, 19.799], [3.404, 3.156, 19.732], [3.454, 10.067, 19.49], [2.468, 1.312, 19.497], [10.208, 2.894, 18.352], [2.038, 6.69, 23.595], [4.482, 3.178, 23.64], [0.668, 3.19, 22.121], [9.523, 4.598, 15.39], [7.772, 3.574, 15.572], [10.051, 4.938, 21.827], [0.021, 1.014, 13.796], [2.075, 8.436, 21.633], [0.949, 10.182, 20.019], [6.234, 10.306, 19.885], [8.17, 6.177, 15.794], [7.323, 8.438, 21.628], [2.379, 5.034, 19.63], [10.05, 8.44, 21.821], [4.92, 3.569, 15.98], [2.078, 4.941, 21.64], [8.581, 8.439, 23.21], [3.331, 1.431, 23.218], [7.446, 1.41, 19.461], [0.998, 6.552, 19.873], [7.325, 4.946, 21.624], [10.191, 10.14, 18.351], [4.482, 10.181, 23.643], [8.568, 6.669, 19.373], [9.728, 10.189, 23.636], [8.578, 1.438, 23.207], [7.322, 1.439, 21.621], [6.381, 10.181, 16.308], [6.274, 4.978, 17.882], [10.05, 1.442, 21.823], [4.795, 1.432, 21.821], [3.509, 6.708, 19.881], [0.198, 5.691, 14.231], [4.8, 4.935, 21.83], [3.33, 8.43, 23.218], [6.104, 3.159, 19.952], [4.321, 3.037, 14.154], [8.578, 4.938, 23.21], [7.279, 8.276, 16.26], [5.912, 10.184, 22.11], [0.89, 3.352, 19.887], [8.916, 1.335, 17.83], [3.668, 10.007, 15.849], [2.075, 1.443, 21.633], [4.798, 8.432, 21.827], [5.635, 6.96, 16.205], [7.288, 6.69, 23.589], [8.689, 8.759, 17.631], [0.669, 6.689, 22.118], [5.917, 6.685, 22.115], [3.334, 4.932, 23.223], [4.861, 6.694, 18.316], [0.07, 3.119, 14.285], [3.625, 5.013, 17.978], [0.994, 1.325, 18.056], [9.015, 0.992, 15.1], [7.511, 5.038, 19.554], [0.916, 8.645, 17.956], [10.196, 6.798, 17.88], [7.306, 1.497, 15.858], [10.371, 4.46, 17.162], [6.451, 1.929, 17.734], [8.641, 3.305, 19.505], [0.564, 8.021, 13.466], [6.141, 8.408, 18.132], [7.106, 4.759, 10.478], [0.706, 4.485, 12.749], [7.701, 8.148, 12.162], [6.308, 5.174, 15.652], [7.05, 0.128, 12.751], [6.109, 6.644, 19.998], [3.854, 1.446, 17.899], [9.611, 9.983, 12.836], [4.83, 3.226, 18.21], [4.605, 9.991, 17.607], [9.34, 4.196, 11.958]]}, "structure_after_r2SCAN": {"cell_angstrom": [10.5, 10.5, 29.0], "elements": "Si O O Si O O O O O O O O O O Si O O O O Si O Si O Si O O O Si O O Si O Si Si O O O O O Si O O Si Si Si Si Si O O O O O O Si Si O O O Si Si Si Si O O O O O O Si Si O O O O Hf O O Hf Hf O O Hf O O O O O Hf Hf O O Hf Hf O O Hf O O O O O Hf O O O Hf Hf Hf O O Hf O O O Hf O O O O O O O O Hf O Hf Hf Hf Hf O O O O O O O O Hf Hf Hf Hf O O O O Zr O Na Zr O O O Na O O Zr O Zr O O O O Zr Zr O", "tags": "100111110011010010000000101011011001100100010100000110010011110011111001221221222221111112221121211121212221121212221122112211212111221212221111111111111111111111111", "positions_angstrom": [[6.0, 5.847, 9.846], [6.033, 1.217, 6.392], [3.886, 8.082, 8.707], [4.518, 4.901, 12.24], [7.364, 2.395, 11.469], [0.84, 6.369, 11.838], [10.454, 0.535, 9.709], [5.869, 1.996, 13.99], [4.447, 2.524, 8.118], [1.002, 2.716, 5.355], [2.802, 1.579, 14.117], [9.329, 7.367, 10.367], [8.086, 0.843, 8.077], [1.368, 7.778, 9.76], [3.244, 1.565, 8.648], [6.092, 9.52, 7.924], [2.968, 4.468, 12.79], [9.304, 9.105, 8.126], [6.905, 5.936, 6.12], [1.547, 9.244, 5.958], [5.449, 5.414, 8.37], [9.769, 4.477, 8.587], [0.288, 3.91, 7.487], [2.596, 6.413, 6.081], [3.328, 8.363, 17.689], [10.462, 9.365, 5.679], [8.087, 9.712, 10.158], [6.982, 0.121, 7.094], [5.118, 3.392, 12.166], [1.225, 10.136, 14.292], [2.14, 1.703, 5.969], [6.715, 7.322, 9.8], [7.935, 9.607, 12.96], [4.805, 9.402, 8.895], [7.857, 9.764, 6.025], [8.973, 3.373, 9.478], [7.852, 9.032, 14.464], [8.753, 5.523, 7.897], [1.642, 5.239, 5.483], [3.873, 10.241, 11.609], [5.622, 3.816, 6.219], [9.032, 7.354, 6.062], [8.516, 5.862, 6.333], [8.162, 3.689, 10.881], [4.952, 2.414, 6.567], [1.25, 1.038, 10.654], [9.152, 8.893, 6.491], [4.192, 6.049, 6.062], [2.104, 0.169, 5.417], [2.278, 7.878, 5.376], [9.487, 4.816, 5.472], [2.405, 1.999, 9.965], [0.667, 1.868, 11.922], [5.515, 5.344, 6.734], [2.284, 7.912, 8.459], [4.841, 9.441, 10.549], [2.138, 6.531, 7.636], [2.01, 1.713, 7.606], [9.066, 10.414, 9.065], [2.828, 10.445, 14.366], [0.305, 6.725, 10.376], [7.928, 8.13, 10.557], [3.814, 0.082, 8.485], [1.738, 9.137, 7.562], [0.233, 5.311, 9.596], [2.289, 10.324, 11.094], [4.735, 5.799, 10.915], [3.664, 9.706, 13.143], [6.12, 1.7, 12.321], [0.465, 4.179, 5.897], [3.65, 2.209, 5.62], [4.678, 1.147, 11.7], [6.92, 10.318, 23.35], [1.672, 3.307, 23.367], [7.283, 8.597, 19.318], [1.672, 10.312, 23.355], [4.115, 6.804, 23.416], [1.908, 8.504, 19.228], [5.544, 3.308, 21.876], [9.359, 3.311, 23.413], [6.919, 3.315, 23.343], [0.299, 10.313, 21.883], [9.361, 6.815, 23.407], [5.24, 5.374, 13.634], [8.413, 10.303, 19.573], [3.052, 3.314, 19.519], [3.098, 10.222, 19.33], [2.108, 1.47, 19.274], [9.863, 3.007, 18.137], [1.672, 6.815, 23.366], [4.116, 3.302, 23.411], [0.301, 3.314, 21.892], [9.3, 4.698, 15.22], [7.55, 3.648, 15.45], [9.685, 5.062, 21.598], [-0.058, 1.089, 13.718], [1.708, 8.56, 21.404], [0.584, 10.311, 19.793], [5.844, 10.441, 19.594], [7.934, 6.276, 15.606], [6.956, 8.562, 21.398], [2.027, 5.174, 19.397], [9.683, 8.564, 21.592], [4.587, 3.707, 15.792], [1.711, 5.065, 21.41], [8.214, 8.563, 22.98], [2.964, 1.555, 22.989], [7.091, 1.54, 19.238], [0.65, 6.693, 19.654], [6.958, 5.07, 21.394], [9.864, 10.25, 18.131], [4.115, 10.305, 23.414], [8.246, 6.773, 19.189], [9.361, 10.313, 23.406], [8.211, 1.562, 22.978], [6.955, 1.563, 21.392], [6.182, 10.286, 16.19], [5.96, 5.079, 17.681], [9.684, 1.566, 21.594], [4.428, 1.556, 21.592], [3.166, 6.818, 19.662], [0.051, 5.767, 14.146], [4.433, 5.059, 21.601], [2.964, 8.554, 22.989], [5.754, 3.286, 19.738], [4.089, 3.019, 14.022], [8.211, 5.062, 22.981], [7.006, 8.37, 16.068], [5.546, 10.308, 21.881], [0.539, 3.43, 19.67], [8.547, 1.442, 17.598], [3.508, 10.133, 15.762], [1.708, 1.567, 21.404], [4.432, 8.556, 21.598], [5.377, 7.044, 15.996], [6.921, 6.814, 23.36], [8.401, 8.827, 17.455], [0.302, 6.813, 21.889], [5.55, 6.809, 21.886], [2.967, 5.056, 22.994], [4.533, 6.811, 18.092], [-0.044, 3.203, 14.224], [3.287, 5.151, 17.749], [0.639, 1.445, 17.816], [8.898, 1.117, 14.972], [7.174, 5.151, 19.348], [0.612, 8.777, 17.73], [9.869, 6.923, 17.663], [7.155, 1.543, 15.745], [10.093, 4.596, 17.014], [6.091, 2.034, 17.531], [8.294, 3.409, 19.282], [0.297, 8.037, 13.45], [5.858, 8.484, 17.928], [7.081, 4.829, 10.469], [0.621, 4.525, 12.699], [7.621, 8.229, 12.131], [6.085, 5.253, 15.489], [6.85, 0.231, 12.626], [5.764, 6.742, 19.778], [3.509, 1.585, 17.728], [9.453, 10.152, 12.718], [4.485, 3.356, 17.997], [4.387, 10.151, 17.55], [9.252, 4.245, 11.943]]}, "run_times": ["melt and quench of 2 cells with the learned potential PET-MAD, 64 runs (165 atoms): 2,110 to 6,546 s each on 4 vCPUs (AMD EPYC, Intel Xeon).", "r²SCAN relaxation, 128 runs (165 atoms): 109 to 1,124 s each on 16 vCPUs (AMD EPYC, Intel Xeon).", "HSE06 single point, 4 runs (165 atoms): 453 to 757 s each on 16 vCPUs (AMD EPYC)."]}